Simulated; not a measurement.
{"formula": "MgSiO3", "space_group": "C2/c", "property": "Raman spectrum", "method": {"name": "harmonic modes at Γ, from force constants, Born charges and Raman tensors by perturbation theory in r²SCAN, with Placzek's formula for a powder's areas at 532 nm and 300 K, off resonance", "program": "The DFT code, with our own scripts for the modes, their symmetries and their areas", "known_error": "In our tests on 40 insulators, half of 110 measured Raman lines were met within 1.4%, and nine in ten within 7%; the line of largest area was the one that is measured strongest in 8 of 10 crystals (whose spectra we took from memory), and no efficiency was set against a measured one."}, "notes": ["Strongest means of largest area. Widths aren't calculated, and a narrow line may stand taller.", "Only a few kinds of bond are examined in naming a mode's motion, so it may also stretch others.", "The remaining notes are on the crystal's structure and ground state.", "The gap in r²SCAN is typically 20 to 30% too narrow, by our tests."], "caution": "Some of these results are doubtful; see the notes after them.", "values": {"lines_allowed_by_symmetry": 30, "strongest_line_cm-1": 671, "strongest_line_percent_of_area": 21, "strongest_line_efficiency_1e-9_per_cm_per_sr": 14, "total_efficiency_1e-9_per_cm_per_sr": 67, "lines": [{"frequency_cm-1": 118, "symmetry": "Ag", "area_percent_of_strongest": 13, "kinetic_energy_and_motion": "O 73%, Si 26%"}, {"frequency_cm-1": 142, "symmetry": "Bg", "area_percent_of_strongest": 1, "kinetic_energy_and_motion": "O 63%, Si 31%"}, {"frequency_cm-1": 181, "symmetry": "Bg", "area_percent_of_strongest": 3, "kinetic_energy_and_motion": "O 57%, Mg 28%, Si 15%"}, {"frequency_cm-1": 196, "symmetry": "Bg", "area_percent_of_strongest": 3, "kinetic_energy_and_motion": "Mg 51%, O 44%"}, {"frequency_cm-1": 207, "symmetry": "Ag", "area_percent_of_strongest": 5, "kinetic_energy_and_motion": "Mg 39%, O 36%, Si 25%"}, {"frequency_cm-1": 237, "symmetry": "Ag", "area_percent_of_strongest": 9, "kinetic_energy_and_motion": "O 56%, Si 25%, Mg 19%"}, {"frequency_cm-1": 262, "symmetry": "Bg", "area_percent_of_strongest": 10, "kinetic_energy_and_motion": "Mg 69%, O 27%"}, {"frequency_cm-1": 274, "symmetry": "Ag", "area_percent_of_strongest": 3, "kinetic_energy_and_motion": "O 43%, Mg 37%, Si 20%"}, {"frequency_cm-1": 309, "symmetry": "Ag", "area_percent_of_strongest": 54, "kinetic_energy_and_motion": "O 55%, Mg 43%"}, {"frequency_cm-1": 321, "symmetry": "Bg", "area_percent_of_strongest": 4, "kinetic_energy_and_motion": "O 55%, Mg 33%"}, {"frequency_cm-1": 328, "symmetry": "Bg", "area_percent_of_strongest": 1, "kinetic_energy_and_motion": "Mg 51%, O 47%"}, {"frequency_cm-1": 331, "symmetry": "Ag", "area_percent_of_strongest": 28, "kinetic_energy_and_motion": "O 61%, Mg 29%"}, {"frequency_cm-1": 360, "symmetry": "Bg", "area_percent_of_strongest": 4, "kinetic_energy_and_motion": "O 80%, Mg 18%"}, {"frequency_cm-1": 365, "symmetry": "Ag", "area_percent_of_strongest": 36, "kinetic_energy_and_motion": "O 85%"}, {"frequency_cm-1": 378, "symmetry": "Bg", "area_percent_of_strongest": 2, "kinetic_energy_and_motion": "Mg 46%, O 37%, Si 17%"}, {"frequency_cm-1": 409, "symmetry": "Ag", "area_percent_of_strongest": 3, "kinetic_energy_and_motion": "O 82%"}, {"frequency_cm-1": 448, "symmetry": "Bg", "area_percent_of_strongest": 5, "kinetic_energy_and_motion": "O 55%, Mg 35%"}, {"frequency_cm-1": 493, "symmetry": "Bg", "area_percent_of_strongest": "<1", "kinetic_energy_and_motion": "Mg 44%, O 33%, Si 23%"}, {"frequency_cm-1": 504, "symmetry": "Ag", "area_percent_of_strongest": 2, "kinetic_energy_and_motion": "O 75%, Si 22%"}, {"frequency_cm-1": 516, "symmetry": "Bg", "area_percent_of_strongest": 2, "kinetic_energy_and_motion": "O 91%"}, {"frequency_cm-1": 555, "symmetry": "Ag", "area_percent_of_strongest": 9, "kinetic_energy_and_motion": "O 55%, Si 39%"}, {"frequency_cm-1": 571, "symmetry": "Bg", "area_percent_of_strongest": 7, "kinetic_energy_and_motion": "O 70%, Si 18%"}, {"frequency_cm-1": 671, "symmetry": "Ag", "area_percent_of_strongest": 100, "kinetic_energy_and_motion": "O 71%, Si 26%"}, {"frequency_cm-1": 733, "symmetry": "Bg", "area_percent_of_strongest": 3, "kinetic_energy_and_motion": "Si 81%, O 18%; stretches Si–O"}, {"frequency_cm-1": 897, "symmetry": "Bg", "area_percent_of_strongest": "<1", "kinetic_energy_and_motion": "O 79%, Si 21%; stretches Si–O"}, {"frequency_cm-1": 938, "symmetry": "Ag", "area_percent_of_strongest": 14, "kinetic_energy_and_motion": "O 78%, Si 22%; stretches Si–O"}, {"frequency_cm-1": 1011, "symmetry": "Ag", "area_percent_of_strongest": 74, "kinetic_energy_and_motion": "O 64%, Si 35%; stretches Si–O"}, {"frequency_cm-1": 1023, "symmetry": "Bg", "area_percent_of_strongest": 4, "kinetic_energy_and_motion": "O 85%; stretches Si–O"}, {"frequency_cm-1": 1039, "symmetry": "Ag", "area_percent_of_strongest": 64, "kinetic_energy_and_motion": "O 65%, Si 35%; stretches Si–O"}, {"frequency_cm-1": 1055, "symmetry": "Bg", "area_percent_of_strongest": 3, "kinetic_energy_and_motion": "O 60%, Si 40%; stretches Si–O"}], "optical_modes_by_where_symmetry_allows_them": {"Raman": "14Ag + 16Bg", "infrared": "13Au + 14Bu"}, "mean_electronic_permittivity": 2.68}, "measured": ["Measured on MgSiO3 (Pbca): electronic permittivity 2.69 (along b, 60 K, polarised infrared reflectance).", "Measured on MgSiO3 (Pbca): electronic permittivity 2.76 (along a, 60 K, polarised infrared reflectance)."], "structure": {"cell": {"a": 10.064, "b": 8.719, "c": 5.309, "beta": 112.5}, "sites": [["Mg", "4e", 0, 0.0976, 0.25], ["Mg", "4e", 0, 0.7378, 0.25], ["Si", "8f", 0.2081, 0.4097, 0.2039], ["O", "8f", 0.1183, 0.0931, 0.6647], ["O", "8f", 0.1222, 0.2521, 0.1579], ["O", "8f", 0.1513, 0.4709, 0.8827]], "relaxed_in": "r²SCAN", "starting_structure": "a calculated one from the Materials Project"}, "ground_state": {"method": "r²SCAN", "program": "dft", "energy_above_hull_meV_per_atom": 7, "magnetic_order": "none"}, "notes_on_the_results": {"notes": ["The line at 1011 cm⁻¹ is 74% as strong as the strongest, so the calculation's error could make them change places.", "In the vibration at 671 cm⁻¹, with the largest move of an atom taken as 0.1 Å, the first-order changes of length include +0.01 to +0.08 Å for Si–O (1.59 to 1.67 Å long, and changing most at 1.67) and −0.07 to −0.01 Å for Mg–O (2.01 to 2.30 Å long, and changing most at 2.05).", "For the three strongest lines, the sites with at least 15% of the kinetic energy are: O3 (43%), Si (26%) and O1 (20%) in the Ag line at 671 cm⁻¹; O1 (60%) and Si (35%) in the Ag line at 1011 cm⁻¹; O2 (60%) and Si (35%) in the Ag line at 1039 cm⁻¹. An element's sites are numbered in the structure's order.", "A separate calculation of its harmonic spectrum, by frozen waves, found no imaginary mode at its own wavevectors.", "The remaining notes are on the crystal's structure and ground state.", "The crystal lies 7 meV per atom above another structure of this formula, a measured one (COD 1548551) in space group P2_1/c."]}, "run_times": {"this_property": ["r²SCAN DFPT Γ-point phonons, permittivity and Born charges with their ground state (20 atoms, 45 k-points, further k-points of its own for the field's response): 2.0 min on 4 vCPUs (Intel Xeon Platinum 8488C).", "r²SCAN DFPT Raman tensors and χ⁽²⁾ with their ground state (20 atoms, 3×3×3 k-mesh, 80-point k-mesh for the density and further k-points of its own for the field's response): 62 s on 16 vCPUs (Intel Xeon).", "Together these used 24 vCPU-minutes."]}}